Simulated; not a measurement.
{"material": "amorphous Al₈₂Ta₁₈ oxide", "family": "amorphous high-κ oxides", "design": {"base": "Al", "second": "Ta", "second_percent": 18, "third": null, "third_percent": 0, "fourth": null, "fourth_percent": 0, "nitrogen": 0}, "nominal_atomic_percent": {"Al": 30.6, "O": 62.69, "Ta": 6.72}, "method": "One cell of this glass, which learned potentials quenched from the melt and DFT then relaxed. One cell's values scatter about the glass's. Springs kept the hot anions from pairing. So fast a quench leaves more disorder than a real glass has, and the composition may really crystallise or unmix. VASP then calculated the cells in r²SCAN+rVV10 at one k-point, without spin. A cell counts as relaxed if no force is over 0.15 eV/Å. A learned potential proposes how the ions follow a strain or a field, and directions in which it slides are pinned. That can leave one cell's modulus a fifth too high. The moduli are Voigt's averages, an upper bound. Neighbours are counted within 1.32 times the cation's usual distance to its three nearest anions, and their means are over the cations. The mean bond length averages each kind of bond's median. The formation energy is from the elements' crystals and molecules, whose runs had their own cutoff and k-meshes, with no correction. The electrons' responses are plain r²SCAN's. The spectrum is of independent electrons on a finer mesh, with the empty bands raised by HSE06's shift. Tauc's line is fitted where α is 30,000 to 200,000 per cm, and no gap is given where it ends well below the cells' lowest transitions. The index is at 633 nm, from ε∞ in a finite field, with that spectrum's dispersion.", "check_against_measurements": {"summary": "Against measurements on dense films and bulk glasses of oxides and oxynitrides, this method's mean error, and its root-mean-square error in a change, were: density 1% low and 5% (45 cases); Young's modulus 18% low and 21% (29 cases); index 1% high and 3% (34 cases); dielectric constant κ 3% low and 37% (76 cases); Tauc gap 13% low and 23% (31 cases, and 1 with no value). Over amorphous materials of all sorts, they were 1% high and 2% for 50 bond lengths, and 1% high and 13% for 53 coordination numbers. No formation energy or thermal conductivity was compared.", "properties": {"density": {"bar": "met", "least_change_taken_as_resolved": "12%"}, "Young's modulus": {"bar": "missed, with an error in a change of 21% (23% among films), against a bar of 11% and 64% for predicting no change", "least_change_taken_as_resolved": "26%"}, "refractive index": {"bar": "missed, with an error in a change of 4.1% among films, against a bar of 3.5% and 19% for predicting no change", "least_change_taken_as_resolved": "7%"}, "dielectric constant κ": {"bar": "missed, with an error in a change of 37% (45% among films), against a bar of 15% and 90% for predicting no change", "least_change_taken_as_resolved": "57%"}, "Tauc gap": {"bar": "missed, with an error in a change of 23%, against a bar of 9% and 39% for predicting no change", "least_change_taken_as_resolved": "26%"}, "mean bond length": {"bar": "missed, with an error in a change of 2.7% among films, against a bar of 2% and 22% for predicting no change", "least_change_taken_as_resolved": "4%"}, "mean coordination number": {"bar": "missed, with an error in a change of 13% (15% among films), against a bar of 10% and 69% for predicting no change", "least_change_taken_as_resolved": "17%"}}}, "atoms_in_the_cell": {"Al": 31, "O": 64, "Ta": 7}, "density_g_per_cm3": 4.729, "youngs_modulus_gpa": 152.229, "mean_coordination": 5.079, "mean_bond_length_angstrom": 1.869, "formation_energy_ev_per_atom": -3.175, "bulk_modulus_gpa": 112.825, "shear_modulus_gpa": 59.692, "failures": [], "structure_from_the_learned_potential": {"cubic_cell_side_angstrom": 10.367, "positions_angstrom": {"Al": [[9.317, 1.828, 5.834], [9.103, 2.674, 0.98], [2.046, 1.642, 4.969], [6.185, 9.295, 10.071], [9.376, 7.185, 2.933], [9.198, 8.019, 7.0], [8.925, 5.01, 5.62], [2.724, 6.64, 9.819], [3.04, 9.858, 10.288], [4.768, 8.386, 2.089], [1.634, 3.852, 9.891], [3.19, 6.934, 6.691], [10.028, 9.861, 4.483], [4.017, 10.302, 6.542], [4.093, 2.647, 0.679], [0.385, 8.903, 9.861], [5.384, 5.29, 5.762], [9.881, 3.316, 8.343], [1.484, 1.382, 1.789], [1.622, 8.376, 5.264], [0.4, 6.249, 8.102], [8.91, 9.83, 1.484], [5.133, 1.242, 8.869], [7.162, 6.978, 0.513], [6.636, 1.918, 2.459], [1.292, 1.038, 8.18], [1.668, 8.417, 2.045], [6.992, 6.364, 3.276], [4.348, 5.702, 2.426], [4.144, 0.964, 3.374], [2.168, 4.941, 4.887]], "O": [[7.613, 7.46, 6.381], [9.771, 6.214, 6.685], [0.244, 4.787, 8.989], [7.122, 4.647, 5.892], [0.674, 6.726, 2.5], [0.371, 1.117, 4.933], [10.314, 3.93, 1.246], [2.13, 6.646, 8.126], [4.378, 6.362, 9.528], [4.906, 1.887, 2.039], [9.008, 8.953, 3.271], [10.341, 8.731, 1.225], [8.082, 9.464, 7.628], [8.756, 2.531, 9.52], [2.922, 4.886, 3.208], [4.636, 9.14, 0.481], [7.625, 3.062, 1.735], [2.009, 5.391, 0.46], [7.494, 0.361, 2.36], [2.634, 1.314, 7.112], [5.053, 1.849, 7.165], [2.2, 3.279, 5.665], [3.732, 1.112, 9.945], [3.502, 5.188, 6.172], [3.555, 0.674, 5.007], [5.321, 4.457, 7.643], [1.934, 6.683, 5.325], [10.005, 1.059, 7.453], [1.247, 9.121, 3.731], [5.812, 9.707, 5.806], [4.839, 9.824, 8.122], [6.086, 1.477, 4.184], [5.404, 2.833, 9.75], [4.557, 4.466, 1.048], [8.434, 0.187, 5.096], [6.697, 8.023, 3.818], [7.641, 1.842, 7.083], [6.663, 0.549, 9.546], [5.03, 7.003, 6.57], [2.272, 2.829, 0.94], [0.916, 2.462, 9.062], [3.323, 7.45, 2.413], [9.649, 3.542, 6.601], [3.052, 3.845, 8.706], [8.185, 6.48, 1.861], [0.579, 4.548, 4.038], [2.422, 1.759, 3.237], [4.924, 3.495, 5.337], [0.008, 8.796, 5.91], [5.493, 5.618, 3.904], [8.241, 2.771, 4.693], [2.096, 8.115, 0.122], [10.052, 7.792, 8.644], [1.595, 10.012, 9.136], [7.053, 5.47, 9.937], [5.022, 9.777, 3.129], [7.495, 8.747, 0.769], [9.352, 10.193, 9.923], [6.465, 7.888, 9.053], [5.713, 6.861, 1.709], [10.048, 1.224, 1.637], [8.611, 6.091, 4.188], [2.972, 8.764, 6.352], [2.275, 10.17, 1.51]], "Ta": [[1.165, 4.902, 2.28], [6.933, 9.814, 4.083], [3.673, 3.287, 7.008], [5.398, 4.786, 9.549], [6.248, 8.36, 7.198], [6.648, 2.7, 5.69], [8.38, 0.714, 8.591]]}}, "structure_relaxed_by_dft": {"cubic_cell_side_angstrom": 10.317, "positions_angstrom": {"Al": [[9.301, 1.844, 5.866], [8.941, 2.659, 1.035], [1.993, 1.69, 4.948], [6.194, 9.209, 10.033], [9.354, 7.149, 2.895], [9.117, 7.969, 6.921], [8.943, 4.854, 5.462], [2.731, 6.617, 9.811], [3.099, 9.786, 0.024], [4.976, 8.268, 2.219], [1.652, 3.868, 9.822], [3.189, 6.922, 6.695], [9.957, 9.829, 4.476], [4.023, 10.311, 6.41], [4.055, 2.614, 0.644], [0.385, 8.862, 9.845], [5.373, 5.292, 5.699], [9.803, 3.364, 8.395], [1.359, 1.444, 1.743], [1.617, 8.372, 5.278], [0.368, 6.233, 8.047], [8.856, 9.771, 1.483], [5.133, 1.195, 8.802], [7.197, 6.884, 0.421], [6.448, 1.854, 2.439], [1.322, 1.037, 8.176], [1.731, 8.291, 2.107], [6.977, 6.293, 3.148], [4.33, 5.632, 2.393], [3.686, 0.729, 3.067], [2.147, 4.952, 4.911]], "O": [[7.556, 7.642, 6.089], [9.636, 6.172, 6.652], [0.232, 4.822, 9.029], [7.098, 4.686, 5.869], [0.717, 6.686, 2.515], [0.356, 1.105, 4.958], [10.194, 3.852, 1.36], [2.108, 6.634, 8.123], [4.368, 6.311, 9.449], [4.72, 1.836, 2.074], [8.913, 8.899, 3.285], [0.044, 8.726, 1.277], [8.02, 9.399, 7.62], [8.69, 2.518, 9.528], [2.897, 4.844, 3.232], [4.69, 9.053, 0.565], [7.442, 3.034, 1.755], [1.991, 5.378, 0.512], [7.387, 0.333, 2.296], [2.642, 1.305, 7.059], [5.044, 1.791, 7.081], [2.178, 3.297, 5.672], [3.741, 1.067, 9.885], [3.503, 5.18, 6.161], [3.451, 0.679, 4.85], [5.326, 4.386, 7.596], [1.915, 6.679, 5.353], [9.99, 0.968, 7.45], [1.249, 9.073, 3.723], [5.723, 9.684, 5.72], [4.857, 9.76, 8.038], [6.255, 1.518, 4.205], [5.388, 2.785, 9.682], [4.503, 4.395, 1.018], [8.378, 0.227, 5.064], [6.484, 8.007, 3.474], [7.649, 1.851, 7.047], [6.646, 0.519, 9.51], [5.026, 6.969, 6.522], [2.231, 2.807, 0.883], [0.906, 2.481, 9.011], [3.423, 7.39, 2.458], [9.692, 3.516, 6.665], [3.064, 3.846, 8.675], [8.235, 6.42, 1.767], [0.518, 4.585, 4.114], [2.166, 1.897, 3.211], [4.91, 3.494, 5.307], [0.004, 8.773, 5.896], [5.486, 5.582, 3.855], [8.36, 2.974, 4.747], [2.156, 8.102, 0.217], [10.002, 7.778, 8.602], [1.613, 10.008, 9.223], [7.106, 5.384, 9.78], [4.962, 9.796, 3.128], [7.517, 8.654, 0.74], [9.314, 10.122, 9.9], [6.469, 7.807, 8.982], [5.739, 6.666, 1.583], [9.908, 1.188, 1.64], [8.546, 6.064, 4.114], [2.981, 8.754, 6.336], [2.456, 10.24, 1.686]], "Ta": [[1.148, 4.826, 2.32], [6.881, 9.781, 4.05], [3.679, 3.266, 6.973], [5.405, 4.741, 9.497], [6.211, 8.363, 7.142], [6.654, 2.743, 5.659], [8.373, 0.706, 8.561]]}}, "run_times": ["melt and quench on the learned potential PET-MAD-S 1.6, 4 runs (96 to 102 atoms): 2,570 to 3,603 s each on 4 vCPUs (Intel Xeon).", "r²SCAN+rVV10 relaxation in VASP, 6 runs (96 to 102 atoms): 305 to 566 s each on 16 vCPUs (AMD EPYC).", "r²SCAN response to a field in VASP, 4 runs (96 to 102 atoms): 437 to 1,234 s each on 16 vCPUs (AMD EPYC, Intel Xeon).", "r²SCAN+rVV10 force constants in VASP, 4 runs (96 to 102 atoms): 396 to 588 s each on 16 vCPUs (AMD EPYC, Intel Xeon).", "r²SCAN+rVV10 elastic constants in VASP, 6 runs (96 to 102 atoms): 636 to 931 s each on 16 vCPUs (AMD EPYC).", "HSE06 levels in VASP, 4 runs (96 to 102 atoms): 67 to 127 s each on 16 vCPUs (AMD EPYC, Intel Xeon).", "r²SCAN optical spectrum in VASP, 4 runs (96 to 102 atoms): 301 to 1,013 s each on 16 vCPUs (AMD EPYC, Intel Xeon).", "melt and quench on the learned potential PET-MAD-S 1.6 (with VASP's single points, to correct its pressure), 2 runs (102 atoms): 5,012 to 6,677 s each on 4 vCPUs (AMD EPYC)."]}